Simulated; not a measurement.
{"fragment": "Rh(acac)(CO)2", "formula": "RhC7H7O4", "covered_by": "C2H5*, 8 in the cell, or 5.1 a nm²", "abbreviations": {"acac": "acetylacetonate, C5H7O2"}, "face": "Rh(111)", "about": "Part of a network of reactions for the thermal atomic layer deposition of Rh on itself. The slab was cut from the crystal at rev-vdW-DF2's lattice (a = 3.811 Å), and is 6.6 Å thick, with its lowest 50% of atoms held. In rev-vdW-DF2's tests of this slab with Cl, CO and an adatom, a finer k-mesh than the energies' moved an energy of adsorption by up to 0.01 eV (0.6%), a wider cell (where the site was the same) by 0.04 eV (2.1%), and more held layers by 0.06 eV (3.0%), where the percentages are of those energies' mean size. The clean slab has no moment in rev-vdW-DF2, but r²SCAN+rVV10 has a magnetic state that is 3 meV an atom lower, which isn't used.", "method": "Plane-wave PAW DFT in our DFT code. rev-vdW-DF2 made the structures and vibrations, from starts that learned potentials proposed, and r²SCAN+rVV10, optB88-vdW and RPBE are single points on those structures. optB88-vdW is close kin to rev-vdW-DF2, so their agreement shows little. RPBE has no dispersion, so it binds large fragments too weakly, to the slab and to each other. A star marks what is adsorbed. Energies are electronic, with no zero-point energy unless they say so. PET-MAD ran with D3 dispersion. The slab is Rh100, with its lowest 50 atoms held, in a cell of 1.57 nm² by 27.5 Å, with a dipole correction. Its k-mesh is 2×2 shifted for structures and 3×3 for energies, which are extrapolated from a Gaussian smearing of 0.2 eV. Each energy had a search for lower electronic states. rev-vdW-DF2's also tested for a magnet, and the other methods have spin only where it found one. In a bond or a structure the slab's atoms are marked (s) and the layer's (l), and z is from the slab's highest atom under the layer alone. Atoms count as bonded within 1.22 times the sum of their covalent radii plus 0.1 Å, and hollows of different stacking aren't told apart. Wavenumbers are with the slab held still, so by the reduced mass the stretch of a bond to one of its atoms is too low, by up to about half where that atom is much the lighter. The layer is held still too, so the stretch of a heavy atom's bond to one of its light atoms can be several times too low. The layer's copies are spectators, and whatever the equation names is added to them. Every structure has that same count, which stay whole on the slab but are arranged anew, and its energy is taken against the layer alone, as its own search arranged it, which needn't be the lowest way. What is added can squeeze the spectators into the rest of a small cell, which can cost more than on a wide face at this coverage. Only a metal atom that is added, bare or in a complex, may bond to spectators, and not if one of its ligands is their like. Any other bond to one counts as another species, and so as another step. Whether such a layer would form, or last at a process's temperature, isn't tested here.", "the_layer_alone_in_rev-vdW-DF2": {"copies_by_their_bonds": {"C to 1 Rh": 6, "C to 2 Rh; H to 1 Rh": 2}}, "known_errors": ["Against 9 binding energies of H, O and small molecules on Ru, Rh and Ir, derived from measurements, the mean absolute error was 0.33 eV (29% of the mean size) in rev-vdW-DF2, 0.49 (43%) in r²SCAN+rVV10, 0.33 (29%) in optB88-vdW and 0.29 (25%) in RPBE. In rev-vdW-DF2, all of them were too strong. RPBE's error is mostly that of NH₃ and two alkanes, which it binds too weakly or not at all. In rev-vdW-DF2, 7 differences between them of over 0.2 eV (0.61 on average) were 25% off, and 100% had the right sign. So rev-vdW-DF2 missed our pass mark (0.2 eV and 25%, with differences under 50% off and 85% right in sign). Trends between faces are barely tested. No measured case had a halogen, a precursor or a large ligand, or was on Mo or a compound.", "In all 26 whole reactions that were checked against tabulated enthalpies (of metal halides, carbonyls and RuO₄), all four methods put the way from the gaseous precursor to the film too far uphill, by a mean 1.6 to 1.9 eV a molecule (47% to 57% of the mean size). Their spread doesn't show this error, and how it's shared among the steps is unknown.", "That check is of clean faces. Among spectators only two values were checked, water's binding among O on Ru and CO's barrier to burning among O on Rh (with 0.44 of a layer, against the measured 0.5), and the mean absolute error was 0.18 eV (20% of the mean size) in rev-vdW-DF2, 0.33 (37%) in r²SCAN+rVV10, 0.18 (21%) in optB88-vdW and 0.27 (30%) in RPBE. These are too few for a pass.", "A lower arrangement may exist. A fragment that is no step's reactant has seldom had such a start.", "Of 161 random states and tops on covered faces, a search twice as long from another seed found one lower by over 0.1 eV for 29 (18%), by 1.12 eV at most, and only a higher one for 25. It found one for 1 of the 2 that had none.", "In 14 random cases with no spin in the narrower cells, VASP's r²SCAN+rVV10 gave the saddles' heights over their two ends within 0.008 eV of this program's on average (1.0% of their mean size), and 0.04 eV at worst."], "search": "The learned potential PET-MAD relaxed 56 starts, and then 64 changes to the lowest. The starts brought the free molecule down onto the layer or into a hole in it, or took its poses from the clean face, so a lower form may lie behind a barrier. Another learned potential relaxed the lowest again. DFT relaxed 4 of the proposed structures. The given state is from one that was taken from the path of a step.", "reaction": "Rh(acac)(CO)2(g) → Rh(acac)(CO)2*", "its_energy_eV": {"covered": {"rev-vdW-DF2": -1.65, "r²SCAN+rVV10": -2.23, "optB88-vdW": -1.66, "RPBE": 1.46, "range": "3.69 eV, 211% of their mean size (0.58 eV without RPBE)", "signs": "differ, but only by RPBE's"}, "clean": {"rev-vdW-DF2": -3.27, "r²SCAN+rVV10": -3.95, "optB88-vdW": -3.27, "RPBE": -0.67}}, "rise_from_the_clean_face_eV": {"rev-vdW-DF2": 1.62, "r²SCAN+rVV10": 1.72, "optB88-vdW": 1.61, "RPBE": 2.14, "range": "0.53 eV, 30% of their mean size (0.11 eV without RPBE)", "signs": "agree"}, "entrance": "PET-MAD pressed the molecule through the layer onto the slab and lifted it off in several ways, and DFT relaxed only the highest point of the lowest one or two, with the height of its centre held and springs that keep its bonds from stretching far, which can raise it. A point whose layer then moved by over 0.8 Å is passed over, so the easiest way in may be lower. It lay 5.5 Å from the slab, and at 0.15 eV against the free molecule in rev-vdW-DF2. It was still 1.2 Å above the layer there, so that energy probably comes from bending the molecule or rearranging the layer, which weren't told apart. It may be a real cost of getting ready to bind, or may be the search's. The layer moved by up to 0.6 Å in that relaxation, so a point further in may lie higher.", "in_rev-vdW-DF2": {"bonded": "Rh to 3 Rh; C to 1 Rh (×2)", "bonded_on_the_clean_face": "Rh to 3 Rh; C to 1 Rh (×4); O to 1 Rh", "bonds_to_the_slab_Å": {"Rh1–Rh(s)": [2.69, 2.71, 2.71], "C16–Rh(s)": [1.92], "C18–Rh(s)": [1.91]}, "own_bonds_Å": {"C2–C6": 1.51, "Rh1–O7": 2.07, "C6–O7": 1.28, "C6–C8": 1.4, "C8–C10": 1.4, "C10–C11": 1.51, "Rh1–O15": 2.07, "C10–O15": 1.28, "Rh1–C16": 2.03, "C16–O17": 1.19, "Rh1–C18": 2.02, "C18–O19": 1.19}, "bader_charge_e": -0.47, "bader_charges_e": {"Rh1": 0.63, "C2": 0.02, "C6": 0.76, "O7": -1.08, "C8": -0.05, "C10": 0.75, "C11": 0.01, "O15": -1.08, "C16": 0.82, "O17": -1.11, "C18": 0.82, "O19": -1.12}, "work_function_eV": {"the_layer_alone": 4.28, "with_it": 3.93}, "wavenumbers_cm-1": "42 50 68 86 92 104 112 121 144 166 170 184 196 223 247 249 250 274 382 408 415 423 426 468 478 511 533 581 643 663 767 925 928 1000 1007 1012 1013 1179 1253 1341 1343 1377 1414 1417 1426 1437 1504 1535 1756 1775 2945 2945 3002 3008 3049 3050 3110", "to_the_nearest_spectators_Å": ["O19–H(l) 2.19", "O17–H(l) 2.29", "O19–H(l) 2.33"], "structure_Å": "Rh1 0.00 0.00 2.14; C2 0.08 -2.82 5.45; H3 -0.23 -2.77 6.50; H4 -0.40 -3.69 4.97; H5 1.17 -2.99 5.38; C6 -0.28 -1.58 4.68; O7 0.11 -1.59 3.46; C8 -0.99 -0.54 5.30; H9 -1.19 -0.65 6.37; C10 -1.51 0.59 4.66; C11 -2.25 1.64 5.45; H12 -1.56 2.49 5.61; H13 -2.58 1.26 6.43; H14 -3.11 2.01 4.88; O15 -1.41 0.85 3.40; C16 1.97 -0.39 1.86; O17 2.77 -0.33 2.72; C18 0.57 1.92 1.89; O19 0.99 2.56 2.80; Rh(s) 1.52 -0.70 0.02; Rh(s) 0.15 1.69 0.04; Rh(s) -1.22 -0.69 -0.16; H(l) -0.11 4.39 3.30; H(l) 3.35 -2.53 2.46; H(l) 1.60 4.51 1.68"}, "run_times": ["a search for a fragment's layers with the learned potential PET-MAD (212 atoms): 8,177 s on 16 vCPUs (AMD EPYC).", "anneals by molecular dynamics, and relaxations with a learned potential, and not DFT (156 atoms): 129 s on one shared H100.", "relaxations with a learned potential, and not DFT, 2 runs (156 to 175 atoms): 2 to 3 s each on one shared H100.", "rev-vdW-DF2 relaxation of a slab in our DFT code, 8 runs (156 to 175 atoms): 274 to 1,309 s each on 16 vCPUs (AMD EPYC, Intel Xeon).", "rev-vdW-DF2 single point on a slab in our DFT code, with a search for lower electronic states, 3 runs (156 atoms): 95 to 1,201 s each on 16 vCPUs (AMD EPYC, Intel Xeon).", "a search for a fragment's poses with the learned potential PET-MAD (119 atoms): 940 s on 16 vCPUs (AMD EPYC).", "a search for a fragment's poses among spectators with the learned potential PET-MAD (175 atoms): 5,841 s on 16 vCPUs (Intel Xeon).", "a run of our DFT code that needed more memory, 4 runs (156 to 175 atoms): 280 to 1,095 s each on 16 vCPUs (AMD EPYC, Intel Xeon).", "rev-vdW-DF2 single point on a slab in our DFT code, with a search for lower electronic states, 4 runs (156 to 175 atoms): 461 to 1,001 s each on 32 vCPUs (AMD EPYC, Intel Xeon).", "r²SCAN+rVV10 single point on a slab in our DFT code, with a search for lower electronic states, 4 runs (156 to 175 atoms): 489 to 1,775 s each on 16 vCPUs (AMD EPYC, Intel Xeon).", "optB88-vdW single point on a slab in our DFT code, with a search for lower electronic states, 4 runs (156 to 175 atoms): 146 to 409 s each on 16 vCPUs (AMD EPYC, Intel Xeon).", "RPBE single point on a slab in our DFT code, with a search for lower electronic states, 4 runs (156 to 175 atoms): 116 to 240 s each on 16 vCPUs (AMD EPYC, Intel Xeon).", "rev-vdW-DF2 force constants of an adsorbate by finite differences in our DFT code, 4 runs (175 atoms): 1,888 to 3,934 s each on 16 vCPUs (Intel Xeon).", "rev-vdW-DF2 relaxation with a molecule's height held in our DFT code, with the learned potential PET-MAD choosing the steps, 2 runs (175 atoms): 498 to 556 s each on 16 vCPUs (AMD EPYC, Intel Xeon)."]}